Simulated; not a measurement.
{"series": "The Nb–Se system: Hall coefficients", "what_changes": "the structure, and the share of Se where the formulas differ", "about": "These values are gathered from the members' own records, and the series may have further members that aren't given here. A pair of members is compared in the methods that have both. The methods disagree on it if two put it in opposite orders, each by more than any stated margin, and it's otherwise too close to tell if one is within that margin. Signs are counted likewise. A percentage is null where the mean size is within the margin. Agreement between methods doesn't show that they're right.", "quantities": [{"quantity": "the mean weak-field Hall coefficient at 295 K, for equal mean free paths, in 1e-10 m³/C", "methods_and_checks": ["Plane-wave PAW DFT, on perfect crystals at zero pressure, some of which may really be disordered, or stable only at another pressure or temperature. The main method is r²SCAN. Every method takes the main one's 0 K lattice. The transport is semiclassical, and the scattering isn't calculated: all states are assumed to have equal paths. The mean is a third of the Hall tensor's trace, and is negative for electrons. Our Hall coefficients missed their lab check, which was fixed beforehand for equal paths. In 15 nonmagnetic compounds at room temperature, two of them silicides and none an aluminide, the main method's differed from the measured ones by a median 59%, with one sign wrong, and 5 of 14 elements' signs were wrong too. For equal times the compounds' differed by 57%, with no sign wrong. With the phonons' own scattering they differed by 39%, with no sign wrong, in the 14 that gave a value. Most of the measurements are of films or were read off figures, and three doubtful ones were left out. Other studies of three of our worst misses, which we looked for only afterwards, differ from those used by up to tenfold and lie nearer to ours, so these figures may overstate our errors up to twofold."], "members": [{"member": "Nb2Se (C2/m)", "note": "In HSE06 the program warned of a possible lower state, with a gap or unpaired spins, though true metals can get that warning too. None was searched for.", "r²SCAN": -6.25, "PBEsol": -5.94, "LAK": -6.54, "HSE06": -7.13, "r²SCAN with spin–orbit coupling": -6.61}, {"member": "Nb5Se4 (I4/m)", "note": "In HSE06 the program warned of a possible lower state, with a gap or unpaired spins, though true metals can get that warning too. None was searched for.", "r²SCAN": -3.1, "PBEsol": -2.38, "LAK": -3.21, "HSE06": -2.1, "r²SCAN with spin–orbit coupling": -3.13}, {"member": "Nb3Se4 (P6_3/m)", "note": "In HSE06 the program warned of a possible lower state, with a gap or unpaired spins, though true metals can get that warning too. None was searched for. The mean Hall coefficient's sign depends on the scattering: r²SCAN's for equal paths is the opposite of that for equal times, and so may be wrong. In r²SCAN its ρλ differs 17-fold between directions, so a polycrystal's Hall coefficient can lie far from this mean. In HSE06 it conducts so poorly in some direction that the Hall components with the current or the Hall voltage along it, and so their mean, may be numerically unsure. In PBEsol the Hall tensor's terms change sharply with energy, which our row of energies may not resolve, so at 295 K it may be 10% off or more.", "r²SCAN": -17.9, "PBEsol": -17.7, "LAK": -9.89, "HSE06": 24.3, "r²SCAN with spin–orbit coupling": -21.8}, {"member": "Nb2Se3 (P2_1/m)", "note": "For a field along at least one axis, the Hall coefficient's sign depends on the scattering. In r²SCAN its bands' parts of the mean Hall coefficient for equal paths nearly cancel, so unequal scattering could change even its sign. In r²SCAN its ρλ differs 2.5-fold between directions, so a polycrystal's Hall coefficient can lie far from this mean.", "r²SCAN": 0.634, "PBEsol": -2.43, "LAK": 0.916, "HSE06": 1.59, "r²SCAN with spin–orbit coupling": 1.82}, {"member": "NbSe3 (P2_1/m)", "note": "Dispersion may matter to its structure, and was left out, so any weakly bound layers or chains may lie too far apart. In HSE06 the program warned of a possible lower state, with a gap or unpaired spins, though true metals can get that warning too. None was searched for. In r²SCAN its ρλ differs 45-fold between directions, so a polycrystal's Hall coefficient can lie far from this mean. In r²SCAN, PBEsol, LAK, HSE06 and r²SCAN with spin–orbit coupling it conducts so poorly in some direction that the Hall components with the current or the Hall voltage along it, and so their mean, may be numerically unsure.", "r²SCAN": -63.0, "PBEsol": -44.9, "LAK": -62.4, "HSE06": -66.8, "r²SCAN with spin–orbit coupling": -62.0}], "agreement": {"margin": 0.05, "all methods": {"on_each_member's_sign": {"agree": 3, "disagree": 2}, "on_each_pair's_order": {"agree": 6, "disagree": 3, "too_close_to_tell": 1}}, "PBEsol against r²SCAN": {"on_each_member's_sign": {"agree": 4, "disagree": 1}, "on_each_pair's_order": {"agree": 9, "disagree": 0, "too_close_to_tell": 1}, "mean_difference": 3.25, "mean_absolute_difference_as_percent_of_the_mean_size": 24.6, "mean_absolute_difference_in_changes_between_members_as_percent_of_their_mean_size": 30.2}, "LAK against r²SCAN": {"on_each_member's_sign": {"agree": 5, "disagree": 0}, "on_each_pair's_order": {"agree": 10, "disagree": 0}, "mean_difference": 1.7, "mean_absolute_difference_as_percent_of_the_mean_size": 10.2, "mean_absolute_difference_in_changes_between_members_as_percent_of_their_mean_size": 12.2}, "HSE06 against r²SCAN": {"on_each_member's_sign": {"agree": 4, "disagree": 1}, "on_each_pair's_order": {"agree": 7, "disagree": 3}, "mean_difference": 7.9, "mean_absolute_difference_as_percent_of_the_mean_size": 53.7, "mean_absolute_difference_in_changes_between_members_as_percent_of_their_mean_size": 66.1}, "r²SCAN with spin–orbit coupling against r²SCAN": {"on_each_member's_sign": {"agree": 5, "disagree": 0}, "on_each_pair's_order": {"agree": 10, "disagree": 0}, "mean_difference": -0.421, "mean_absolute_difference_as_percent_of_the_mean_size": 7.1, "mean_absolute_difference_in_changes_between_members_as_percent_of_their_mean_size": 8.1}}}, {"quantity": "the mean weak-field Hall coefficient at 295 K, for equal relaxation times, in 1e-10 m³/C", "methods_and_checks": ["Plane-wave PAW DFT, on perfect crystals at zero pressure, some of which may really be disordered, or stable only at another pressure or temperature. The main method is r²SCAN. Every method takes the main one's 0 K lattice. The transport is semiclassical, and the scattering isn't calculated: all states are assumed to have equal times. The mean is a third of the Hall tensor's trace, and is negative for electrons. Our Hall coefficients missed their lab check, which was fixed beforehand for equal paths. In 15 nonmagnetic compounds at room temperature, two of them silicides and none an aluminide, the main method's differed from the measured ones by a median 59%, with one sign wrong, and 5 of 14 elements' signs were wrong too. For equal times the compounds' differed by 57%, with no sign wrong. With the phonons' own scattering they differed by 39%, with no sign wrong, in the 14 that gave a value. Most of the measurements are of films or were read off figures, and three doubtful ones were left out. Other studies of three of our worst misses, which we looked for only afterwards, differ from those used by up to tenfold and lie nearer to ours, so these figures may overstate our errors up to twofold."], "members": [{"member": "Nb2Se (C2/m)", "note": "In HSE06 the program warned of a possible lower state, with a gap or unpaired spins, though true metals can get that warning too. None was searched for.", "r²SCAN": -6.29, "PBEsol": -6.08, "LAK": -6.68, "HSE06": -7.77, "r²SCAN with spin–orbit coupling": -5.92}, {"member": "Nb5Se4 (I4/m)", "note": "In HSE06 the program warned of a possible lower state, with a gap or unpaired spins, though true metals can get that warning too. None was searched for.", "r²SCAN": -3.51, "PBEsol": -4.29, "LAK": -3.06, "HSE06": -2.23, "r²SCAN with spin–orbit coupling": -3.45}, {"member": "Nb3Se4 (P6_3/m)", "note": "In HSE06 the program warned of a possible lower state, with a gap or unpaired spins, though true metals can get that warning too. None was searched for. The mean Hall coefficient's sign depends on the scattering: r²SCAN's for equal paths is the opposite of that for equal times, and so may be wrong. In r²SCAN its ρλ differs 17-fold between directions, so a polycrystal's Hall coefficient can lie far from this mean. In HSE06 it conducts so poorly in some direction that the Hall components with the current or the Hall voltage along it, and so their mean, may be numerically unsure. In PBEsol the Hall tensor's terms change sharply with energy, which our row of energies may not resolve, so at 295 K it may be 10% off or more.", "r²SCAN": 3.84, "PBEsol": -7.03, "LAK": 2.09, "HSE06": 11.6, "r²SCAN with spin–orbit coupling": 6.33}, {"member": "Nb2Se3 (P2_1/m)", "note": "For a field along at least one axis, the Hall coefficient's sign depends on the scattering. In r²SCAN its bands' parts of the mean Hall coefficient for equal paths nearly cancel, so unequal scattering could change even its sign. In r²SCAN its ρλ differs 2.5-fold between directions, so a polycrystal's Hall coefficient can lie far from this mean.", "r²SCAN": 5.13, "PBEsol": 2.39, "LAK": 4.13, "HSE06": 2.62, "r²SCAN with spin–orbit coupling": 6.76}, {"member": "NbSe3 (P2_1/m)", "note": "Dispersion may matter to its structure, and was left out, so any weakly bound layers or chains may lie too far apart. In HSE06 the program warned of a possible lower state, with a gap or unpaired spins, though true metals can get that warning too. None was searched for. In r²SCAN its ρλ differs 45-fold between directions, so a polycrystal's Hall coefficient can lie far from this mean. In r²SCAN, PBEsol, LAK, HSE06 and r²SCAN with spin–orbit coupling it conducts so poorly in some direction that the Hall components with the current or the Hall voltage along it, and so their mean, may be numerically unsure.", "r²SCAN": -29.4, "PBEsol": -23.7, "LAK": -34.7, "HSE06": -33.8, "r²SCAN with spin–orbit coupling": -27.5}], "agreement": {"margin": 0.05, "all methods": {"on_each_member's_sign": {"agree": 4, "disagree": 1}, "on_each_pair's_order": {"agree": 7, "disagree": 3}}, "PBEsol against r²SCAN": {"on_each_member's_sign": {"agree": 4, "disagree": 1}, "on_each_pair's_order": {"agree": 8, "disagree": 2}, "mean_difference": -1.7, "mean_absolute_difference_as_percent_of_the_mean_size": 42.1, "mean_absolute_difference_in_changes_between_members_as_percent_of_their_mean_size": 45.6}, "LAK against r²SCAN": {"on_each_member's_sign": {"agree": 5, "disagree": 0}, "on_each_pair's_order": {"agree": 10, "disagree": 0}, "mean_difference": -1.6, "mean_absolute_difference_as_percent_of_the_mean_size": 18.5, "mean_absolute_difference_in_changes_between_members_as_percent_of_their_mean_size": 16.2}, "HSE06 against r²SCAN": {"on_each_member's_sign": {"agree": 5, "disagree": 0}, "on_each_pair's_order": {"agree": 9, "disagree": 1}, "mean_difference": 0.13, "mean_absolute_difference_as_percent_of_the_mean_size": 36.2, "mean_absolute_difference_in_changes_between_members_as_percent_of_their_mean_size": 35.5}, "r²SCAN with spin–orbit coupling against r²SCAN": {"on_each_member's_sign": {"agree": 5, "disagree": 0}, "on_each_pair's_order": {"agree": 10, "disagree": 0}, "mean_difference": 1.29, "mean_absolute_difference_as_percent_of_the_mean_size": 13.4, "mean_absolute_difference_in_changes_between_members_as_percent_of_their_mean_size": 8.1}}}, {"quantity": "the transverse magnetoresistance at 295 K, in 10 T and for a path of 10 nm, in %", "methods_and_checks": ["Plane-wave PAW DFT, on perfect crystals at zero pressure, some of which may really be disordered, or stable only at another pressure or temperature. The main method is r²SCAN. Every method takes the main one's 0 K lattice. The transport is semiclassical, and the scattering isn't calculated: all states are assumed to have equal paths. It's a mean over three axes at right angles, and has no lab check."], "members": [{"member": "Nb2Se (C2/m)", "note": "In HSE06 the program warned of a possible lower state, with a gap or unpaired spins, though true metals can get that warning too. None was searched for.", "r²SCAN": 3.8, "PBEsol": 3.9, "LAK": 3.7, "HSE06": 3.4, "r²SCAN with spin–orbit coupling": 3.4}, {"member": "Nb5Se4 (I4/m)", "note": "In HSE06 the program warned of a possible lower state, with a gap or unpaired spins, though true metals can get that warning too. None was searched for.", "r²SCAN": 3.3, "PBEsol": 3.4, "LAK": 3.2, "HSE06": 2.6, "r²SCAN with spin–orbit coupling": 3.0}, {"member": "Nb3Se4 (P6_3/m)", "note": "In HSE06 the program warned of a possible lower state, with a gap or unpaired spins, though true metals can get that warning too. None was searched for.", "r²SCAN": 1.5, "PBEsol": 1.8, "LAK": 1.4, "HSE06": 1.3, "r²SCAN with spin–orbit coupling": 1.3}, {"member": "Nb2Se3 (P2_1/m)", "r²SCAN": 3.7, "PBEsol": 4.0, "LAK": 3.2, "HSE06": 2.9, "r²SCAN with spin–orbit coupling": 3.1}, {"member": "NbSe3 (P2_1/m)", "note": "Dispersion may matter to its structure, and was left out, so any weakly bound layers or chains may lie too far apart. In HSE06 the program warned of a possible lower state, with a gap or unpaired spins, though true metals can get that warning too. None was searched for.", "r²SCAN": 2.9, "PBEsol": 2.9, "LAK": 2.9, "HSE06": 2.9, "r²SCAN with spin–orbit coupling": 2.7}], "agreement": {"margin": 0.01, "all methods": {"on_each_member's_sign": {"agree": 5, "disagree": 0}, "on_each_pair's_order": {"agree": 6, "disagree": 2, "too_close_to_tell": 2}}, "PBEsol against r²SCAN": {"on_each_member's_sign": {"agree": 5, "disagree": 0}, "on_each_pair's_order": {"agree": 9, "disagree": 1}, "mean_difference": 0.16, "mean_absolute_difference_as_percent_of_the_mean_size": 5.3, "mean_absolute_difference_in_changes_between_members_as_percent_of_their_mean_size": 14.8}, "LAK against r²SCAN": {"on_each_member's_sign": {"agree": 5, "disagree": 0}, "on_each_pair's_order": {"agree": 9, "disagree": 0, "too_close_to_tell": 1}, "mean_difference": -0.16, "mean_absolute_difference_as_percent_of_the_mean_size": 5.3, "mean_absolute_difference_in_changes_between_members_as_percent_of_their_mean_size": 18.5}, "HSE06 against r²SCAN": {"on_each_member's_sign": {"agree": 5, "disagree": 0}, "on_each_pair's_order": {"agree": 8, "disagree": 1, "too_close_to_tell": 1}, "mean_difference": -0.42, "mean_absolute_difference_as_percent_of_the_mean_size": 13.8, "mean_absolute_difference_in_changes_between_members_as_percent_of_their_mean_size": 38.9}, "r²SCAN with spin–orbit coupling against r²SCAN": {"on_each_member's_sign": {"agree": 5, "disagree": 0}, "on_each_pair's_order": {"agree": 10, "disagree": 0}, "mean_difference": -0.34, "mean_absolute_difference_as_percent_of_the_mean_size": 11.2, "mean_absolute_difference_in_changes_between_members_as_percent_of_their_mean_size": 18.5}}}]}